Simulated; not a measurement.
{"formula": "BiZrO4", "space_group": "P-1", "property": "Bader charges", "method": {"name": "r²SCAN, with Bader's analysis of the density", "program": "our DFT code", "known_error": "In our tests on over 100 crystals, our DFT code's and VASP's mean charges of an element differed by 0.01 e in the median, and by about 0.3 e at most, in perchlorates, where our DFT code's match a calculation with all the electrons."}, "notes": ["Sites are numbered by element in the order of the structure's list, and are given only where an element's atoms differ by 0.05 e or more.", "A Bader charge is not an oxidation state: in a salt it's usually smaller, and in an alloy it also counts how the atoms share the space.", "Our own script averages the atoms' charges, and gives any maximum of the density on a bond between two like atoms of a non-metal or metalloid to those atoms.", "The values leave out spin–orbit coupling.", "The remaining notes are on the crystal's structure and ground state.", "The gap in r²SCAN is typically 20 to 30% too narrow, by our tests."], "caution": "The crystal's structure or ground state is in some doubt; see the notes after the results.", "values": {"mean_charges_e": {"Bi": 2.34, "Zr": 2.69, "O": -1.26}, "charges_of_unlike_sites_e": {"Bi1": 2.63, "Bi2": 2.05, "O1": -1.22, "O2": -1.3, "O3": -1.23, "O4": -1.25, "O5": -1.34, "O6": -1.28, "O7": -1.21, "O8": -1.23}, "mean_basin_volumes_Å3": {"Bi": 14.9, "Zr": 10.3, "O": 13.6}}, "structure": {"cell": {"a": 5.372, "b": 7.734, "c": 7.728, "alpha": 95.27, "beta": 88.66, "gamma": 94.99}, "sites": [["Bi", "2i", 0.2242, 0.3334, 0.1807], ["Bi", "2i", 0.2492, 0.8669, 0.1423], ["Zr", "2i", 0.2647, 0.3551, 0.6748], ["Zr", "2i", 0.3023, 0.8412, 0.6083], ["O", "2i", -0.0032, 0.0981, 0.2158], ["O", "2i", 0.0595, 0.7931, 0.4032], ["O", "2i", 0.1145, 0.3084, 0.9236], ["O", "2i", 0.1038, 0.5868, 0.6895], ["O", "2i", 0.4447, 0.1005, 0.6409], ["O", "2i", 0.4191, 0.3391, 0.426], ["O", "2i", 0.4048, 0.5802, 0.1799], ["O", "2i", 0.4972, 0.8377, 0.8648]], "relaxed_in": "r²SCAN", "starting_structure": "a calculated one from the Materials Project"}, "ground_state": {"method": "r²SCAN", "program": "our DFT code", "energy_above_hull_meV_per_atom": 44, "magnetic_order": "none"}, "notes_on_the_results": {"notes": ["The remaining notes are on the crystal's structure and ground state.", "The crystal's relaxation moved far from the starting structure.", "Learned potentials relaxed some other structures of this formula and put them higher, and DFT didn't calculate them, so one may still be lower."]}, "run_times": {"this_property": ["Our DFT code, r²SCAN single point with Bader charges (24 atoms, 128 k-points): 15 s on 16 vCPUs (AMD EPYC)."]}}